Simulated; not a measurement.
{"formula": "ZnMnRuO6", "space_group": "P4_2nm", "property": "magnetic ordering temperature, exchange couplings and magnons", "method": {"name": "r²SCAN linear response, with a classical Monte Carlo", "program": "The DFT code and UppASD 6.0.2"}, "notes": ["The spins are turned slightly, with all the electrons free to relax, and the energy is mapped on E = −Σ J e·e over pairs of unit vectors, so a positive J favours parallel spins.", "The magnons are from linear spin-wave theory without anisotropy.", "The response leaves out the U with which the crystal was relaxed.", "The Curie–Weiss temperature is much rougher than an ordering temperature, and can have the wrong sign where couplings compete.", "A coupling's neighbours are the number of such pairs that an atom of its first site has, on average.", "An element's sites are numbered as they come in the structure.", "The remaining notes are on the crystal's structure and ground state.", "r²SCAN+U can choose the wrong magnetic order, or give one to a crystal that really has none."], "caution": "The crystal's structure or ground state is in some doubt; see the notes after the results.", "values": {"neel_temperature_K": 285, "mean_field_temperature_K": 422, "curie_weiss_temperature_K": -323, "model_keeps_the_order": true, "magnon_bandwidth_meV": 145, "fastest_magnon_speed_km_per_s": 27, "mean_spins_with_what_they_induce_μB": {"Mn": 2.78, "Ru": 1.59}, "chief_couplings": [{"pair": "Mn–Ru", "distance_Å": 2.99, "neighbours": 1, "spins": "opposed", "J_meV": -21.2}, {"pair": "Mn–Ru", "distance_Å": 3.51, "neighbours": 2, "spins": "opposed", "J_meV": -32.8}, {"pair": "Mn–Ru", "distance_Å": 3.51, "neighbours": 2, "spins": "parallel", "J_meV": -1.3}, {"pair": "Mn–Ru", "distance_Å": 5.42, "neighbours": 4, "spins": "parallel", "J_meV": 1.2}, {"pair": "Mn–Mn", "distance_Å": 4.51, "neighbours": 4, "spins": "opposed", "J_meV": -2.4}, {"pair": "Mn–Mn", "distance_Å": 5.49, "neighbours": 4, "spins": "parallel", "J_meV": 1.6}, {"pair": "Mn–Mn", "distance_Å": 5.49, "neighbours": 4, "spins": "opposed", "J_meV": -0.1}, {"pair": "Ru–Ru", "distance_Å": 4.51, "neighbours": 4, "spins": "opposed", "J_meV": -5.3}]}, "structure": {"cell": {"a": 4.513, "c": 8.928}, "sites": [["Zn", "2a", 0, 0, 0], ["Mn", "2a", 0, 0, 0.3342], ["Ru", "2a", 0, 0, 0.6697], ["O", "4c", 0.1863, 0.1863, 0.4986], ["O", "4c", 0.2074, 0.2074, 0.8232], ["O", "4c", 0.2037, 0.2037, 0.1744]], "relaxed_in": "r²SCAN+U (U = 1.7 eV on Mn)", "starting_structure": "a calculated one from the Alexandria database"}, "ground_state": {"method": "r²SCAN+U", "program": "dft", "energy_above_hull_meV_per_atom": 73, "magnetic_order": "antiferromagnetic"}, "notes_on_the_results": {"notes": ["In this calculation it is an insulator, with a gap of 0.24 eV. That is judged on a k-mesh, between whose points so narrow a gap may close. The moment on O2 (0.12 μB) counts as induced, and not as a spin. Induced moments are by Hirshfeld's partitioning.", "All of one atom's couplings add up to: Mn +105, Ru +113 meV. In such a sum each counts as positive where it favours this order. The model fades them out between 7 and 14 Å, and each sum is of the faded ones, though the chief couplings are given whole. In the model, parallel spins lie 104 meV per spin above this order, with the structure held.", "In the model this order is stable against every small turn, so no spiral, canting or other order lies lower.", "The response is on a k-mesh of 72 points, with a smearing of 0.05 eV.", "Moments on 4d and 5d elements, here Ru, often shrink when they're turned far, which this model leaves out.", "With the same couplings, quantum spins that all had one S would have mean-field and Curie–Weiss temperatures (S + 1)/S times as large as these classical ones. But the model's moments differ in size, and if the real spins do too, no such factor holds.", "For Cr, Mn, Fe and Ni, r²SCAN's couplings are usually too strong (judging by Alaei et al., arXiv:2504.15764). Classical spins order too low, which partly hides that in the temperature.", "The remaining notes are on the crystal's structure and ground state.", "The crystal has moments on Ru, which has no U, and in our tests on such compounds so narrow a gap in r²SCAN+U was typically a seventh of HSE06's.", "The ground state leaves out spin–orbit coupling, which is strong on Ru, and can change or remove the moments, and with them the order and any gap."]}, "run_times": {"this_property": ["r²SCAN single point (36 atoms, 36 k-points, spin-polarised, light settings): 52 s on 4 vCPUs (AMD EPYC).", "r²SCAN single point with exchange couplings (36 atoms, 72 k-points, spin-polarised): 6.4 min on 16 vCPUs (Intel Xeon).", "UppASD, classical Heisenberg Monte Carlo temperature scan with the model's ground state and spin waves (8 spins and 1,076 couplings per cell, supercells of some thousands of spins): 2.5 min on 2 vCPUs (AMD EPYC).", "Together these used 1.9 vCPU-hours."]}}